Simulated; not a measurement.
{"formula": "PdCuAu2", "space_group": "P4/mmm", "property": "relaxed structure and formation energy", "method": {"name": "r²SCAN", "program": "dft", "known_error": "On alloys and other crystals with few anions or none in our tests, it missed measured formation enthalpies by 0.05 eV per atom and volumes by 1.5% on average. Its competing phases and elements may have used any of our builds. Put on one zero, their energies agreed within 0.13 meV per atom in nine of ten, but about one magnetic run in fifty ended in another state."}, "notes": ["A learned potential took the relaxation's first steps, and DFT finished it. No distortion of lower symmetry was looked for, except any that an order of spins or orbitals brings, so the crystal may be unstable against one.", "The values with spin–orbit coupling rest on a further run, with no atom moved. All the others leave it out.", "The hull is built from a list of measured and predicted phases of these elements, in the same method. Most of those were relaxed by a learned potential and then loosely by DFT, which in a few left the potential's cell as it was.", "In our tests the cohesive energies of 22 transition metals missed by 0.4 eV per atom on average, and a compound carries its elements' errors in proportion.", "The states at the Fermi level are averaged over about 0.1 eV.", "The formation energy is relative to fcc Pd (ferromagnetic in r²SCAN, unlike the real metal; the moments lower that metal by about 10 meV per Pd atom), fcc Cu and fcc Au."], "values": {"formation_energy_eV_per_atom": -0.104, "energy_above_hull_meV_per_atom": 13, "cohesive_energy_eV_per_atom": 3.81, "band_gap_eV": 0.0, "states_at_fermi_level_per_eV_per_atom": 0.27, "unenhanced_sommerfeld_coefficient_mJ_per_K2_per_mol_of_atoms": 0.63, "density_g_per_cm3": 15.26, "volume_Å3_per_atom": 15.34, "magnetic_order": "none", "formation_energy_with_spin_orbit_eV_per_atom": -0.113, "band_gap_with_spin_orbit_eV": 0.0, "states_at_fermi_level_with_spin_orbit_per_eV_per_atom": 0.28, "dimensions_of_bonding": 3, "is_polar": false, "nearest_neighbours_Å": {"Cu–Au": 2.66, "Pd–Au": 2.81}, "neighbours": {"Pd": "8 Au at 2.81 Å and 4 Pd at 2.93 Å [cuboctahedron]", "Cu": "8 Au at 2.66 Å and 4 Cu at 2.93 Å [cuboctahedron]", "Au": "4 Cu at 2.66 Å, 4 Pd at 2.81 Å and 4 Au at 2.93 Å"}, "shortest_distances_of_other_pairs_Å": {"Pd–Cu": 3.57}, "lowest_mixture_of_other_formulas": [{"formula": "PdCu2Au", "space_group": "I4/mmm", "share_of_atoms": 0.5, "formation_energy_eV_per_atom": -0.14, "structure_is_from": "OQMD"}, {"formula": "PdAu3", "space_group": "P4/mmm", "share_of_atoms": 0.5, "formation_energy_eV_per_atom": -0.094, "structure_is_by_analogy": true}], "energy_above_that_mixture_meV_per_atom": 13}, "structure": {"cell": {"a": 2.933, "c": 7.132}, "sites": [["Pd", "1a", 0, 0, 0], ["Cu", "1b", 0, 0, 0.5], ["Au", "2h", 0.5, 0.5, 0.2669]], "relaxed_in": "r²SCAN", "before_relaxation": {"source": "a calculated one from the Alexandria database", "space_group": "P4/mmm", "cell": {"a": 2.98, "c": 7.16}, "sites": [["Pd", "1a", 0, 0, 0], ["Cu", "1b", 0, 0, 0.5], ["Au", "2h", 0.5, 0.5, 0.2665]]}}, "notes_on_the_results": {"notes": ["Another structure of this formula, one from Alexandria in space group P4/mmm too, lies 1 meV per atom above the crystal, which counts as a tie, and has nearly the same volume.", "No lower state came from starting with parallel spins."]}, "run_times": {"relaxation_and_ground_state": ["The learned potential PET-MAD, first guess at the structure, which DFT may not use (4 atoms): 10 s on 4 vCPUs (AMD EPYC).", "r²SCAN single point, 4 runs (4 atoms): from 5 s (128 k-points, spin-polarised) to 11 s (576 k-points, spin-polarised, light settings) on 4 vCPUs (Intel Xeon), summing to 31 s.", "r²SCAN relaxation (4 atoms, 588 k-points, 7 steps): 18 s on 4 vCPUs (Intel Xeon).", "r²SCAN relaxation (4 atoms, 3,468 k-points, 7 steps): 21 s on 16 vCPUs (Intel Xeon).", "r²SCAN single point with band energies (4 atoms, 726 k-points, bands at 325 k-points): 15 s on 4 vCPUs (Intel Xeon).", "r²SCAN single point with density of states (4 atoms, 2,250 k-points): 14 s on 4 vCPUs (Intel Xeon).", "r²SCAN+SOC single point with density of states (4 atoms, 2,250 k-points): 18 s on 16 vCPUs (Intel Xeon).", "Together these used 16 vCPU-minutes."]}}